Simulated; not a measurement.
{"formula": "RbLiHgF6", "space_group": "P312", "property": "magnetic ordering temperature, exchange couplings and magnons", "method": {"name": "r²SCAN fit to collinear orders' energies, with a classical Monte Carlo", "program": "The DFT code and UppASD 6.0.2", "known_error": "Our tests had too few crystals with such spins to give its error."}, "notes": ["These values belong to the calculated collinear order, which may well not be the real one, and another order would have others.", "The couplings are from the energies of collinear orders, with the relaxed crystal held. 16 runs were made, in cells of up to 36 atoms. The k-meshes have 16 to 48 points.", "The model leaves out anisotropy, which can hold a collinear order against a small gain.", "The Curie–Weiss temperature is much rougher than an ordering temperature, and can have the wrong sign where couplings compete.", "A coupling's neighbours are the number of such pairs that an atom of its first site has, on average.", "With the same couplings, quantum spins S would have mean-field and Curie–Weiss temperatures (S + 1)/S times as large as these classical ones.", "The values leave out spin–orbit coupling.", "The remaining notes are on the crystal's structure and ground state.", "The gap of a halide in r²SCAN is typically 25 to 35% too narrow, by our tests.", "r²SCAN can choose the wrong magnetic order, or give one to a crystal that really has none."], "caution": "Some of these results are doubtful; see the notes after them.", "values": {"curie_temperature_K": null, "mean_field_temperature_K": null, "curie_weiss_temperature_K": 4.0, "model_keeps_the_order": false, "magnon_bandwidth_meV": null, "mean_spins_with_what_they_induce_μB": {"Hg": 2.0}, "chief_couplings": [{"pair": "Hg–Hg", "distance_Å": 5.4, "neighbours": 6, "J_meV": 0.18}, {"pair": "Hg–Hg", "distance_Å": 8.22, "neighbours": 6, "J_meV": -0.01}, {"pair": "Hg–Hg", "distance_Å": 8.22, "neighbours": 6, "J_meV": 0.0}, {"pair": "Hg–Hg", "distance_Å": 9.36, "neighbours": 6, "J_meV": 0.0}]}, "structure": {"cell": {"a": 5.401, "c": 6.19}, "sites": [["Rb", "1a", 0, 0, 0], ["Li", "1d", "1/3", "2/3", 0.5], ["Hg", "1f", "2/3", "1/3", 0.5], ["F", "6l", 0.0065, 0.3735, 0.6847]], "relaxed_in": "r²SCAN", "starting_structure": "a calculated one from the Alexandria database"}, "ground_state": {"method": "r²SCAN", "program": "dft", "energy_above_hull_meV_per_atom": 35, "magnetic_order": "ferromagnetic", "kind_of_order_is_decided_in_this_method": false}, "notes_on_the_results": {"notes": ["No d or f shell in it has a moment of over 0.25 μB, so the model takes the atoms with the largest moments for its spins. Such moments needn't act as rigid spins, so its temperatures may be far off.", "They are fitted to E = −Σ J e·e over pairs of unit vectors, so a positive J favours parallel spins. There are 5 couplings, out to 9.4 Å, which take in those of longer bonds. Of the couplings, 1 is too small to tell from none, and taken as none. The fit misses the energies by 0.00 meV per spin, where those energies span 0.75 meV per spin.", "All of one atom's couplings add up to: Hg +1.04 meV.", "Cooled in UppASD, the model ends in another collinear order, 0.03 meV per spin below this order. That gain is 6.2% of the cooled state's energy. In that state the Hg–Hg pairs at 8.22 Å that are parallel in this order have a mean cosine of −1.00.", "In a classical Monte Carlo (UppASD) the cooled state orders at 2.7 K, against 4.3 K in mean field. Since that state isn't the collinear order that was calculated, neither of its temperatures is given as a value.", "The remaining notes are on the crystal's structure and ground state.", "The magnetic order is undecided, since the lowest states are too close to rank with confidence."]}, "run_times": {"this_property": ["r²SCAN single point, 6 runs (18 atoms, spin-polarised): from 22 s (48 k-points) to 44 s (36 k-points) on 4 vCPUs (Intel Xeon), summing to 3.4 min.", "r²SCAN single point, 10 runs (36 atoms, spin-polarised): from 9 s (18 k-points) to 23 s (16 k-points) on 16 vCPUs, summing to 2.8 min.", "UppASD, classical Heisenberg Monte Carlo temperature scan with the model's ground state (1 spin and 12 couplings per cell, supercells of some thousands of spins): 36 s on 16 vCPUs (AMD EPYC).", "Together these used 68 vCPU-minutes."]}}